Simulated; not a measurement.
{"formula": "Sc4NiRu3", "space_group": "P4/mmm", "property": "magnetic ground state among collinear orders", "method": {"name": "r²SCAN", "program": "dft", "known_error": "On metals of V to Ni other than oxides and halides in our tests, it told rightly whether a magnet has a net moment or is an antiferromagnet in 82 of 96, made strong magnets' net moments 14% too large on average, and gave moments to 13 of 22 that have no magnetic order. Its competing phases and elements may have used any of our builds. Put on one zero, their energies agreed within 0.13 meV per atom in nine of ten, but about one magnetic run in fifty ended in another state."}, "notes": ["The moments are spins alone, and a site's is that within a sphere whose radius is about 0.4 of its atom's shortest bond.", "A label such as Ru1 counts that element's sites, in the structure's order.", "Plain r²SCAN's moments in the antiferromagnetic metals that we tested were about right where the measured ones are large, but 1 to 2 μB too high where those are about 2 μB or less. Plain r²SCAN also gives moments, small or large, to many metals that have no magnetic order."], "caution": "Some of these results are doubtful; see the notes after them.", "structure": {"cell": {"a": 4.497, "c": 6.368}, "sites": [["Sc", "4i", 0, 0.5, 0.2516], ["Ni", "1a", 0, 0, 0], ["Ru", "1b", 0, 0, 0.5], ["Ru", "1c", 0.5, 0.5, 0], ["Ru", "1d", 0.5, 0.5, 0.5]], "relaxed_in": "r²SCAN", "starting_structure": "a calculated one from the Alexandria database"}, "values": {"magnetic_order": "antiferromagnetic", "kind_of_order_is_decided_in_this_method": true, "net_moment_μB_per_formula_unit": 0.0, "site_moments_μB": {"Ni": [0.31, -0.31], "Ru1": [0.06, -0.06]}, "list_of_orders": [{"order": "the ground state's order (spins opposed in all of the Ni–Ni pairs at 4.50 Å)", "energy_meV_per_magnetic_atom": -2.2}, {"order": "parallel spins on Ni", "energy_meV_per_magnetic_atom": 0}, {"order": "no moments", "energy_meV_per_magnetic_atom": 9.6}]}, "ground_state": {"method": "r²SCAN", "program": "dft", "energy_above_hull_meV_per_atom": 0}, "notes_on_the_results": {"notes": ["By their coarse meshes of k-points, the list's energies can be several meV off.", "Spins are opposed in all of the Ni–Ni pairs at 4.50 Å and in none at 6.36 Å. The spins form alternating (110) layers, 3.2 Å apart. DFT often gives a metal weak moments that the real one lacks, so this one's may not be real.", "This is the lowest state found from eight collinear starts. The list's distances and energies, per Ni, are from rougher runs with fewer k-points, on the structure relaxed from parallel spins. With the full k-points, and relaxed only where that promised a gain, this state lies 4.2 meV per Ni below parallel spins. Relaxing this order promised next to no gain, so its structure is the one to which the parallel start relaxed."]}}